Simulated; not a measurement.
{"material": "amorphous SiO₂/largely crystalline HfO₂ with an oxide layer of 75% Dy and 25% Ca", "family": "dipole layers between amorphous silica and largely crystalline hafnia", "design": {"dopant": "Ca", "codopant": "Dy", "share": 75}, "added_cations_1e14_per_cm2": {"Ca": 1.81, "Dy": 5.44}, "method": "Learned potentials made this structure. NEP89 quenched the two films, and PET-MAD relaxed them, and then, with every mass set to 25 u, melted the middle of the stack at 5000 K, held it at 3200 K for 4.5 ps, cooled it to 1400 K in 9 ps and then to 100 K, and relaxed it. r²SCAN in our DFT code at 500 eV (PAW, Γ point, dipole correction) then relaxed it for up to 12 steps, towards 0.12 eV/Å. Atoms tagged 0 stayed where the potentials put them, and those tagged 2 moved as one body. The undoped stacks' and crystalline oxides' values were calculated beforehand in our DFT code, with the same PAW files. A threshold shift is the vacuum step of a blank, which is the same stack with a layer of HfO₂, less this stack's. The learned potential is poor for open 4f shells, so it melted Y in place of Dy, and only the DFT relaxation tells the two apart. There Dy is trivalent, with its 4f electrons held in the core, so their levels are left out of the gap.", "check_against_measurements": "This method missed its check: for six elements, differences between mean shifts were 0.32 V off, where 0.25 was allowed and predicting no change gives 0.44. That supports a large change's direction, and not its size. The other quantities are unchecked. No measured shift was compared for Ca. Measured with Dy alone, in other stacks: about −0.25 V from a 1 nm cap, of which an unknown share reached the interface (Van Elshocht et al., Journal of Vacuum Science and Technology B 27, 209, 2009).", "limits": "There is no silicon channel, gate metal or fixed charge, and the layer was put at the interface by hand. The potentials have no explicit long-range electrostatics. PET-MAD's energies favour large dipoles more than r²SCAN's do, so it probably exaggerates differences between layers. The slab's free faces can set its gap. The melt's height is fixed by an assumed volume for each oxide, which the added thickness mostly repeats.", "note": "This is one small glass. Its step scatters from glass to glass by 0.6 to 1.2 V, depending on the layer, so only the mean of many is a prediction. A state's shares are as our DFT code divides it among the atoms, and another division would give other shares.", "caution": "Some of these results are doubtful; see the notes after them.", "zero_of_the_shifts": "The blank only adds HfO₂ to HfO₂, which should shift nothing, yet its vacuum step lies 0.26 ± 0.05 V from that of the stack with no layer, for an unknown cause. So the zero of these shifts is unsure by about that much, and those from the blank were mostly more negative than the measured ones.", "threshold_shift_of_all_cells_V": {"mean": -0.595, "standard_error": 0.078, "cells": 128, "mean_from_the_stack_with_no_layer": -0.33}, "r2SCAN": {"vacuum_step_hafnia_less_silica_eV": -0.555, "slab_gap_eV": 4.148, "highest_filled_state_shares": {"Si": 0.0, "O": 0.95, "Hf": 0.04, "Dy": 0.0, "Ca": 0.0}, "lowest_empty_state_shares": {"Si": 0.03, "O": 0.58, "Hf": 0.16, "Dy": 0.22, "Ca": 0.02}, "threshold_shift_V": -0.692, "largest_force_left_eV_per_angstrom": 0.078, "dopants": {"Ca": {"effective_coordination_number": 4.11, "oxygen_bond_angstrom": 2.334, "share_of_its_oxygens_on_Si": 0.78, "share_of_its_oxygens_on_Hf": 0.22}, "Dy": {"effective_coordination_number": 5.42, "oxygen_bond_angstrom": 2.26, "share_of_its_oxygens_on_Si": 0.52, "share_of_its_oxygens_on_Hf": 0.56}}, "Si_O_Si_bridges": 41, "oxygens_on_one_Si": 14, "O_O_bonds": 0}, "structure_from_the_learned_potentials": {"cell_angstrom": [10.5, 10.5, 29.0], "elements": "Si O O O O O O Si O Si O O Si O Si Si O O O O O O O Si O Si Si Si O Si O O Si O Si O O O Si Si O O O O O O Si Si O O O O O O Si Si O O O O O Si Si O O O O Si O Si O Si Hf O O Hf O O Hf Hf Hf O O Hf O O Hf O O O O O O Hf Hf O O Hf O O O O O O O O Hf O O Hf O O Hf Hf O O Hf O O O O O O Hf O Hf O O O Hf O O O Hf Hf Hf Hf O O O O O Hf Hf O O Dy O O O Ca Dy Ca O Dy O Dy Dy Dy O O O O", "tags": "1110101010101110100110010101011000111110100101100001110011010011010000012111122211122211212122121112111211122212212212112221211112122121212122221111111111111111111", "positions_angstrom": [[6.84, 7.214, 14.882], [5.135, 0.508, 14.818], [8.823, 8.103, 12.048], [4.388, 4.452, 6.088], [2.123, 7.293, 11.814], [7.135, 4.186, 6.021], [3.379, 1.983, 9.684], [8.097, 5.47, 6.397], [8.412, 6.947, 14.322], [2.338, 1.19, 5.833], [7.812, 4.517, 12.63], [5.652, 2.505, 7.466], [5.299, 7.466, 9.698], [5.27, 8.632, 10.793], [8.579, 3.733, 11.476], [0.326, 8.301, 8.458], [6.492, 1.272, 9.834], [5.387, 7.601, 8.066], [7.51, 8.94, 6.999], [8.375, 2.136, 11.618], [4.881, 1.201, 17.273], [2.685, 3.723, 7.801], [7.8, 0.941, 7.59], [1.073, 3.93, 10.634], [9.202, 10.196, 5.444], [7.502, 0.892, 11.054], [0.176, 9.542, 5.775], [2.321, 6.845, 10.253], [9.549, 5.746, 5.696], [3.623, 2.534, 11.246], [6.657, 6.479, 10.044], [5.148, 8.707, 5.804], [6.307, 1.23, 8.237], [0.181, 9.492, 7.39], [1.487, 8.534, 12.651], [0.489, 9.398, 11.64], [9.641, 8.296, 9.535], [3.914, 6.594, 9.974], [7.296, 5.25, 9.109], [5.132, 10.328, 6.06], [6.108, 5.842, 14.478], [1.743, 5.409, 5.86], [5.978, 4.854, 8.302], [1.572, 5.399, 10.121], [0.517, 6.892, 7.667], [4.742, 3.635, 11.436], [5.076, 1.882, 15.75], [0.481, 6.482, 6.093], [0.49, 7.967, 5.308], [2.345, 2.781, 5.375], [3.814, 0.568, 5.515], [8.644, 10.344, 10.602], [1.719, 8.098, 9.364], [2.136, 3.26, 11.704], [2.765, 4.144, 6.23], [6.256, 7.944, 6.735], [7.807, 4.128, 10.112], [9.095, 9.534, 14.354], [8.501, 5.274, 7.972], [6.716, 0.361, 12.349], [6.557, 0.323, 5.398], [7.849, 10.387, 6.328], [9.27, 8.118, 13.604], [2.631, 9.341, 13.396], [1.267, 0.123, 5.203], [0.956, 2.848, 9.407], [5.297, 0.058, 7.686], [2.272, 2.344, 8.546], [1.971, 1.234, 7.416], [5.749, 4.013, 6.912], [7.004, 6.656, 6.117], [9.536, 9.068, 10.952], [9.939, 2.208, 23.362], [0.848, 0.886, 15.503], [6.988, 3.96, 20.182], [0.468, 5.727, 19.633], [4.557, 0.48, 19.809], [3.541, 3.957, 23.788], [2.098, 7.456, 22.267], [4.689, 5.705, 23.354], [10.338, 2.625, 16.04], [1.717, 5.959, 18.041], [4.288, 5.934, 17.893], [9.937, 5.708, 23.37], [5.939, 5.706, 21.77], [5.981, 0.455, 23.736], [0.655, 2.244, 19.635], [1.79, 3.992, 20.082], [8.789, 7.459, 23.797], [7.099, 0.454, 20.15], [8.792, 0.464, 23.796], [1.789, 9.246, 17.922], [8.79, 3.956, 23.792], [4.687, 9.203, 23.36], [0.407, 9.211, 19.624], [0.688, 9.201, 21.785], [7.829, 0.313, 16.392], [8.371, 4.061, 18.456], [9.868, 2.027, 17.947], [0.732, 3.959, 23.735], [7.056, 7.461, 20.098], [7.028, 5.623, 18.245], [9.84, 3.895, 19.804], [3.216, 9.204, 21.973], [7.274, 2.269, 18.306], [7.051, 9.284, 18.34], [3.101, 7.423, 18.5], [8.468, 2.209, 21.973], [0.732, 0.458, 23.735], [7.354, 7.458, 22.263], [8.884, 4.033, 16.526], [3.54, 7.456, 23.787], [9.939, 9.207, 23.372], [5.544, 5.555, 19.558], [8.467, 9.21, 21.986], [3.213, 5.706, 21.971], [8.35, 0.492, 18.4], [0.695, 2.207, 21.779], [4.601, 3.718, 19.182], [0.415, 7.913, 13.814], [0.687, 5.711, 21.783], [3.219, 2.205, 21.978], [5.981, 3.963, 23.735], [5.815, 2.204, 19.677], [3.541, 0.454, 23.791], [8.234, 7.411, 18.421], [1.364, 3.74, 15.786], [1.897, 0.382, 20.077], [2.124, 2.087, 18.133], [7.355, 0.459, 22.268], [1.833, 7.521, 20.112], [8.466, 5.709, 21.982], [5.98, 7.452, 23.731], [5.661, 9.154, 19.763], [7.352, 3.959, 22.263], [3.142, 0.374, 18.399], [4.687, 2.206, 23.367], [9.773, 7.578, 19.899], [5.941, 2.212, 21.784], [6.462, 2.605, 15.294], [0.731, 7.458, 23.745], [5.942, 9.202, 21.778], [2.103, 3.956, 22.262], [2.104, 0.455, 22.264], [9.603, 9.16, 17.842], [9.167, 2.523, 14.401], [7.714, 4.293, 14.793], [10.15, 4.094, 11.377], [3.716, 1.288, 12.278], [4.351, 9.08, 17.962], [2.347, 2.151, 14.075], [4.75, 9.852, 12.695], [5.75, 5.374, 12.112], [9.858, 0.428, 19.834], [7.762, 0.914, 14.302], [6.072, 8.533, 14.308], [5.969, 9.551, 16.404], [2.949, 4.099, 17.421], [0.256, 9.478, 15.966], [9.506, 5.854, 18.211], [7.132, 7.572, 16.447], [4.519, 7.412, 19.959], [3.853, 2.898, 15.59]]}, "structure_after_r2SCAN": {"cell_angstrom": [10.5, 10.5, 29.0], "elements": "Si O O O O O O Si O Si O O Si O Si Si O O O O O O O Si O Si Si Si O Si O O Si O Si O O O Si Si O O O O O O Si Si O O O O O O Si Si O O O O O Si Si O O O O Si O Si O Si Hf O O Hf O O Hf Hf Hf O O Hf O O Hf O O O O O O Hf Hf O O Hf O O O O O O O O Hf O O Hf O O Hf Hf O O Hf O O O O O O Hf O Hf O O O Hf O O O Hf Hf Hf Hf O O O O O Hf Hf O O Dy O O O Ca Dy Ca O Dy O Dy Dy Dy O O O O", "tags": "1110101010101110100110010101011000111110100101100001110011010011010000012111122211122211212122121112111211122212212212112221211112122121212122221111111111111111111", "positions_angstrom": [[6.679, 7.197, 14.75], [5.003, 0.491, 14.686], [8.733, 8.068, 11.955], [4.388, 4.452, 6.088], [2.067, 7.296, 11.8], [7.135, 4.186, 6.021], [3.373, 1.961, 9.664], [8.097, 5.47, 6.397], [8.263, 6.944, 14.23], [2.338, 1.19, 5.833], [7.769, 4.526, 12.572], [5.652, 2.505, 7.466], [5.27, 7.444, 9.688], [5.211, 8.613, 10.768], [8.548, 3.7, 11.459], [0.326, 8.301, 8.458], [6.45, 1.287, 9.823], [5.387, 7.601, 8.066], [7.51, 8.94, 6.999], [8.305, 2.108, 11.614], [4.658, 1.145, 17.131], [2.685, 3.723, 7.801], [7.8, 0.941, 7.59], [1.047, 3.926, 10.611], [9.202, 10.196, 5.444], [7.443, 0.869, 11.033], [0.176, 9.542, 5.775], [2.288, 6.84, 10.247], [9.549, 5.746, 5.696], [3.601, 2.502, 11.226], [6.633, 6.46, 10.039], [5.148, 8.707, 5.804], [6.307, 1.23, 8.237], [0.181, 9.492, 7.39], [1.384, 8.521, 12.628], [0.408, 9.391, 11.602], [9.612, 8.278, 9.494], [3.88, 6.566, 9.966], [7.298, 5.239, 9.109], [5.132, 10.328, 6.06], [5.964, 5.825, 14.327], [1.743, 5.409, 5.86], [5.978, 4.854, 8.302], [1.512, 5.41, 10.107], [0.517, 6.892, 7.667], [4.77, 3.542, 11.415], [4.9, 1.854, 15.633], [0.481, 6.482, 6.093], [0.49, 7.967, 5.308], [2.345, 2.781, 5.375], [3.814, 0.568, 5.515], [8.58, 10.333, 10.543], [1.714, 8.108, 9.36], [2.139, 3.283, 11.657], [2.765, 4.144, 6.23], [6.256, 7.944, 6.735], [7.819, 4.092, 10.071], [8.946, 9.526, 14.243], [8.501, 5.274, 7.972], [6.617, 0.302, 12.278], [6.557, 0.323, 5.398], [7.849, 10.387, 6.328], [9.134, 8.105, 13.52], [2.503, 9.338, 13.392], [1.267, 0.123, 5.203], [0.944, 2.843, 9.386], [5.297, 0.058, 7.686], [2.272, 2.344, 8.546], [1.971, 1.234, 7.416], [5.749, 4.013, 6.912], [7.004, 6.656, 6.117], [9.465, 9.057, 10.9], [9.634, 2.159, 23.192], [0.668, 0.83, 15.411], [6.702, 3.921, 20.012], [0.209, 5.678, 19.47], [4.274, 0.441, 19.651], [3.237, 3.908, 23.619], [1.794, 7.407, 22.097], [4.385, 5.656, 23.185], [10.168, 2.579, 15.929], [1.465, 5.893, 17.882], [4.045, 5.91, 17.716], [9.633, 5.658, 23.201], [5.634, 5.657, 21.6], [5.676, 0.406, 23.566], [0.396, 2.19, 19.472], [1.521, 3.942, 19.904], [8.485, 7.41, 23.628], [6.806, 0.417, 19.982], [8.488, 0.415, 23.627], [1.54, 9.201, 17.749], [8.486, 3.907, 23.622], [4.383, 9.154, 23.191], [0.132, 9.159, 19.468], [0.384, 9.152, 21.616], [7.564, 0.244, 16.273], [8.104, 4.03, 18.316], [9.646, 1.915, 17.798], [0.428, 3.91, 23.565], [6.748, 7.388, 19.925], [6.765, 5.577, 18.062], [9.574, 3.831, 19.64], [2.912, 9.155, 21.803], [7.036, 2.228, 18.152], [6.791, 9.234, 18.211], [2.836, 7.374, 18.333], [8.164, 2.16, 21.803], [0.428, 0.409, 23.565], [7.05, 7.409, 22.094], [8.737, 3.99, 16.422], [3.236, 7.407, 23.618], [9.635, 9.158, 23.202], [5.284, 5.524, 19.383], [8.163, 9.161, 21.816], [2.908, 5.657, 21.802], [8.093, 0.446, 18.272], [0.391, 2.158, 21.61], [4.345, 3.673, 18.984], [0.28, 7.889, 13.749], [0.382, 5.662, 21.614], [2.915, 2.156, 21.809], [5.677, 3.914, 23.566], [5.544, 2.16, 19.504], [3.237, 0.405, 23.622], [7.975, 7.375, 18.284], [1.182, 3.686, 15.606], [1.62, 0.33, 19.895], [1.879, 2.053, 17.971], [7.051, 0.41, 22.099], [1.545, 7.47, 19.934], [8.162, 5.66, 21.812], [5.676, 7.403, 23.561], [5.372, 9.109, 19.601], [7.048, 3.91, 22.094], [2.879, 0.338, 18.235], [4.383, 2.157, 23.198], [9.482, 7.546, 19.756], [5.637, 2.163, 21.615], [6.288, 2.59, 15.206], [0.427, 7.409, 23.575], [5.637, 9.153, 21.608], [1.799, 3.906, 22.093], [1.8, 0.406, 22.095], [9.355, 9.12, 17.688], [9.001, 2.486, 14.309], [7.55, 4.254, 14.716], [10.13, 4.034, 11.377], [3.602, 1.245, 12.234], [4.092, 9.037, 17.804], [2.156, 2.114, 13.984], [4.629, 9.822, 12.636], [5.68, 5.343, 12.04], [9.574, 0.362, 19.716], [7.582, 0.886, 14.226], [5.9, 8.504, 14.173], [5.724, 9.5, 16.274], [2.725, 4.061, 17.275], [0.098, 9.414, 15.867], [9.242, 5.816, 18.079], [6.924, 7.544, 16.313], [4.222, 7.367, 19.802], [3.675, 2.865, 15.458]]}, "notes_on_the_results": {"known_limit": "Where our DFT code holds a lanthanide's 4f shell in the core, it uses pslibrary's PAW files with an added f projector. That projector was set by agreement with VASP, so a repeat in VASP isn't wholly independent. "}, "run_times": ["melt and quench of 2 cells with the learned potential PET-MAD, 64 runs (163 atoms): 2,611 to 8,496 s each on 4 vCPUs (AMD EPYC, Intel Xeon).", "r²SCAN relaxation in our DFT code, 128 runs (163 atoms): 133 to 1,072 s each on 16 vCPUs (AMD EPYC, Intel Xeon).", "HSE06 single point in our DFT code, 4 runs (163 atoms): 507 to 1,267 s each on 16 vCPUs (AMD EPYC, Intel Xeon)."]}